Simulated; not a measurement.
{"material": "amorphous Bi₅₇La₄₃ oxide", "family": "optical oxide films and glasses", "design": {"base": "Bi", "second": "La", "second_percent": 43, "third": null, "third_percent": 0, "fourth": null, "fourth_percent": 0}, "nominal_atomic_percent": {"Bi": 22.8, "La": 17.2, "O": 60.0}, "method": "One cell of this glass, which learned potentials quenched from the melt and DFT then relaxed. One cell's values scatter about the glass's. Springs kept the hot anions from pairing. So fast a quench leaves more disorder than a real glass has, and the composition may really crystallise or unmix. VASP then calculated the cells in r²SCAN+rVV10 at one k-point, without spin. A cell counts as relaxed if no force is over 0.15 eV/Å. A learned potential proposes how the ions follow a strain or a field, and directions in which it slides are pinned. That can leave one cell's modulus a fifth too high. The moduli are Voigt's averages, an upper bound. Neighbours are counted within 1.32 times the cation's usual distance to its three nearest anions, and their means are over the cations. The mean bond length averages each kind of bond's median. The formation energy is from the elements' crystals and molecules, whose runs had their own cutoff and k-meshes, with no correction. The electrons' responses are plain r²SCAN's. The spectrum is of independent electrons on a finer mesh, with the empty bands raised by HSE06's shift. Tauc's line is fitted where α is 30,000 to 200,000 per cm, and no gap is given where it ends well below the cells' lowest transitions. The index is at 633 nm, from ε∞ in a finite field, with that spectrum's dispersion.", "check_against_measurements": {"summary": "Against measurements on dense films and bulk glasses of oxides and oxynitrides, this method's mean error, and its root-mean-square error in a change, were: density 1% low and 5% (45 cases); Young's modulus 18% low and 21% (29 cases); index 1% high and 3% (34 cases); dielectric constant κ 3% low and 37% (76 cases); Tauc gap 13% low and 23% (31 cases, and 1 with no value). Over amorphous materials of all sorts, they were 1% high and 2% for 50 bond lengths, and 1% high and 13% for 53 coordination numbers. No formation energy or thermal conductivity was compared.", "properties": {"density": {"bar": "met", "least_change_taken_as_resolved": "12%"}, "Young's modulus": {"bar": "missed, with an error in a change of 21% (23% among films), against a bar of 11% and 64% for predicting no change", "least_change_taken_as_resolved": "26%"}, "refractive index": {"bar": "missed, with an error in a change of 4.1% among films, against a bar of 3.5% and 19% for predicting no change", "least_change_taken_as_resolved": "7%"}, "dielectric constant κ": {"bar": "missed, with an error in a change of 37% (45% among films), against a bar of 15% and 90% for predicting no change", "least_change_taken_as_resolved": "57%"}, "Tauc gap": {"bar": "missed, with an error in a change of 23%, against a bar of 9% and 39% for predicting no change", "least_change_taken_as_resolved": "26%"}, "mean bond length": {"bar": "missed, with an error in a change of 2.7% among films, against a bar of 2% and 22% for predicting no change", "least_change_taken_as_resolved": "4%"}, "mean coordination number": {"bar": "missed, with an error in a change of 13% (15% among films), against a bar of 10% and 69% for predicting no change", "least_change_taken_as_resolved": "17%"}}}, "atoms_in_the_cell": {"Bi": 23, "La": 17, "O": 60}, "density_g_per_cm3": 7.076, "youngs_modulus_gpa": 42.26, "mean_coordination": 5.325, "mean_bond_length_angstrom": 2.346, "formation_energy_ev_per_atom": -2.283, "bulk_modulus_gpa": 32.541, "shear_modulus_gpa": 16.462, "failures": [], "structure_from_the_learned_potential": {"cubic_cell_side_angstrom": 12.659, "positions_angstrom": {"Bi": [[5.785, 7.012, 5.215], [7.09, 3.907, 10.114], [6.105, 3.958, 2.76], [12.002, 8.794, 6.344], [5.945, 11.216, 7.162], [10.115, 12.152, 6.557], [8.018, 10.467, 9.891], [2.461, 5.247, 1.763], [5.917, 3.475, 6.011], [12.505, 0.585, 9.654], [1.688, 8.632, 9.805], [1.582, 12.238, 6.034], [3.515, 0.579, 11.839], [7.933, 0.802, 3.82], [2.423, 3.965, 6.121], [11.296, 0.94, 2.559], [4.735, 9.794, 11.853], [11.612, 10.526, 12.174], [11.256, 10.234, 3.241], [0.728, 2.338, 0.03], [10.687, 4.192, 1.981], [9.064, 7.19, 11.539], [4.997, 10.954, 2.968]], "La": [[2.982, 1.864, 3.42], [2.141, 8.525, 1.127], [9.367, 0.843, 12.201], [11.826, 2.489, 5.852], [8.972, 5.51, 6.339], [8.196, 10.255, 0.932], [12.622, 5.736, 7.841], [10.398, 3.419, 9.368], [2.744, 8.58, 5.0], [5.484, 7.569, 8.67], [0.007, 6.147, 4.079], [7.967, 9.718, 4.92], [2.976, 4.615, 10.216], [8.885, 6.95, 2.52], [5.824, 6.305, 12.649], [12.464, 6.122, 11.837], [1.777, 11.78, 1.742]], "O": [[7.736, 11.832, 6.225], [2.862, 10.549, 12.649], [0.081, 9.936, 1.519], [7.754, 3.671, 5.15], [9.783, 0.785, 4.943], [4.197, 7.955, 0.106], [1.372, 0.353, 12.073], [1.328, 10.147, 5.857], [0.873, 8.27, 11.731], [0.461, 4.569, 5.738], [10.221, 10.352, 5.45], [3.572, 0.762, 1.276], [9.941, 9.293, 11.948], [4.164, 7.65, 6.645], [1.66, 2.081, 5.644], [11.287, 1.975, 0.649], [6.729, 9.302, 7.215], [9.476, 9.226, 2.758], [10.927, 12.393, 10.728], [11.97, 8.495, 4.211], [7.763, 7.814, 0.437], [1.554, 6.608, 9.521], [2.14, 4.005, 3.373], [4.578, 4.582, 1.419], [3.17, 2.51, 11.274], [3.103, 9.887, 2.813], [1.763, 5.023, 12.086], [8.034, 7.329, 4.746], [12.558, 5.151, 1.691], [6.847, 8.791, 10.413], [0.941, 7.338, 6.121], [10.407, 11.609, 0.861], [5.019, 2.16, 4.621], [6.436, 11.619, 9.131], [7.934, 11.611, 11.675], [11.481, 5.402, 9.94], [0.835, 1.244, 2.088], [12.207, 12.645, 5.712], [8.372, 4.545, 8.623], [12.329, 2.369, 10.703], [2.028, 7.12, 3.162], [8.645, 2.557, 10.803], [11.334, 1.483, 8.144], [3.747, 8.79, 9.944], [7.706, 11.459, 3.167], [9.013, 1.31, 2.065], [11.393, 2.85, 3.5], [10.293, 6.375, 0.398], [2.29, 12.367, 4.086], [5.568, 9.611, 4.44], [5.024, 5.768, 10.284], [6.994, 5.705, 2.143], [6.579, 6.078, 6.913], [5.238, 4.884, 4.514], [5.824, 10.132, 1.225], [1.865, 4.087, 8.131], [7.667, 5.321, 11.529], [10.387, 5.522, 3.666], [10.798, 4.127, 7.149], [10.857, 6.977, 6.637]]}}, "structure_relaxed_by_dft": {"cubic_cell_side_angstrom": 12.402, "positions_angstrom": {"Bi": [[5.491, 6.739, 4.764], [6.73, 3.718, 9.77], [5.985, 3.575, 2.55], [11.851, 8.875, 6.447], [5.729, 11.014, 6.992], [9.978, 11.997, 6.649], [7.879, 10.34, 9.628], [2.3, 5.107, 1.828], [5.884, 3.333, 5.894], [12.294, 0.631, 9.486], [1.72, 8.529, 9.582], [1.777, 12.137, 6.25], [3.396, 0.298, 11.501], [7.761, 0.829, 3.961], [2.405, 4.128, 5.834], [11.045, 0.985, 2.538], [4.814, 9.489, 11.582], [11.405, 10.342, 11.868], [11.067, 10.202, 3.235], [0.916, 2.378, 12.324], [10.45, 4.128, 1.915], [8.77, 7.053, 11.099], [4.98, 10.84, 2.971]], "La": [[3.012, 1.683, 3.415], [2.163, 8.324, 1.13], [9.111, 0.906, 12.037], [11.691, 2.477, 5.759], [8.802, 5.382, 5.96], [8.07, 10.049, 0.952], [12.313, 5.719, 7.67], [10.049, 3.432, 9.164], [2.66, 8.651, 4.986], [5.466, 7.334, 8.327], [12.196, 6.363, 4.094], [7.856, 9.503, 4.915], [2.775, 4.423, 9.89], [8.606, 6.789, 2.307], [5.655, 5.967, 12.361], [12.127, 6.094, 11.586], [1.706, 11.503, 1.738]], "O": [[7.55, 11.743, 6.14], [2.912, 10.343, 12.248], [0.061, 9.697, 1.521], [7.691, 3.442, 4.897], [9.725, 0.857, 4.994], [4.13, 7.673, 0.063], [1.237, 0.168, 11.78], [1.561, 10.03, 6.484], [0.86, 8.191, 11.524], [0.412, 4.648, 5.487], [10.093, 10.161, 5.466], [3.541, 0.62, 1.188], [9.69, 9.133, 11.556], [4.147, 7.507, 6.391], [1.792, 2.124, 5.545], [11.077, 2.105, 0.683], [6.716, 9.166, 7.136], [9.443, 8.943, 2.789], [10.687, 12.173, 10.524], [12.284, 8.818, 4.329], [7.467, 7.637, 0.326], [1.456, 6.47, 9.421], [2.188, 3.841, 3.415], [4.395, 4.244, 1.275], [2.808, 2.27, 10.908], [3.082, 9.709, 2.73], [1.484, 4.645, 11.796], [7.649, 7.192, 4.522], [12.311, 5.215, 1.755], [6.879, 8.506, 10.068], [0.989, 7.318, 6.219], [10.219, 11.398, 0.906], [5.149, 1.828, 4.467], [6.12, 11.355, 9.024], [7.704, 11.397, 11.486], [11.012, 5.498, 9.716], [0.874, 1.116, 2.285], [12.101, 12.349, 5.894], [8.002, 4.365, 8.248], [12.132, 2.476, 10.475], [2.02, 6.942, 3.182], [8.386, 2.426, 10.518], [10.992, 1.506, 8.014], [3.8, 8.527, 9.678], [7.546, 11.165, 3.162], [8.75, 1.399, 2.08], [11.183, 2.899, 3.488], [10.011, 6.251, 0.322], [2.415, 11.921, 4.263], [5.386, 9.495, 4.539], [4.93, 5.43, 9.882], [6.822, 5.405, 2.026], [6.29, 5.718, 6.456], [5.074, 4.51, 4.267], [5.733, 9.877, 1.259], [1.683, 4.026, 7.876], [7.48, 5.117, 11.155], [10.008, 5.483, 3.664], [10.568, 4.126, 6.969], [10.663, 7.002, 6.191]]}}, "run_times": ["melt and quench on the learned potential PET-MAD-S 1.6 (with VASP's single points, to correct its pressure), 6 runs (100 atoms): 9,435 to 13,456 s each on 4 vCPUs (AMD EPYC).", "r²SCAN+rVV10 relaxation in VASP, 6 runs (100 atoms): 1,180 to 4,910 s each on 16 vCPUs (AMD EPYC, Intel Xeon).", "r²SCAN response to a field in VASP, 4 runs (100 atoms): 2,372 to 7,085 s each on 16 vCPUs (AMD EPYC, Intel Xeon).", "r²SCAN+rVV10 force constants in VASP, 4 runs (100 atoms): 1,186 to 1,578 s each on 16 vCPUs (AMD EPYC).", "r²SCAN+rVV10 elastic constants in VASP, 6 runs (100 atoms): 1,512 to 2,880 s each on 16 vCPUs (AMD EPYC, Intel Xeon).", "HSE06 levels in VASP, 4 runs (100 atoms): 351 to 520 s each on 16 vCPUs (AMD EPYC).", "r²SCAN optical spectrum in VASP, 4 runs (100 atoms): 898 to 2,196 s each on 16 vCPUs (AMD EPYC, Intel Xeon).", "a step, with no result: 7,970 s on 16 vCPUs (AMD EPYC)."]}